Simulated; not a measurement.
{"film": "amorphous Ga–Zn oxide (Ga:Zn = 5:1)", "defect": "one added H", "method": "Plane-wave PAW DFT in VASP 6.6.1, with the potentials In_d, Ga_d_GW, Zn, O and H, at 450 eV, in a periodic amorphous cell of about 72 metal atoms, made self-consistent at the one k-point (¼, ¼, ¼). Each run begins with a rough one in PBEsol, which in a charged cell gives a BRMIX warning, as it starts from neutral atoms. Every run is a single point at a structure that r²SCAN relaxed in our DFT code, in a cell that a learned potential had quenched. A defect's structure is a minimum from a search about one site. It needn't be the lowest there, nor its charge the stable one. The cell has one defect for about 100 O, and a uniform background cancels any charge. Its O are matched to the perfect film's by the least movement, which also names any vacant site, and a distance from the defect is from the nearest of that site and its H. r²SCAN and LAK are meta-GGAs, and HSE06 is a screened hybrid. A shift is a core electron's binding energy, as XPS sees it, less its element's mean in the perfect cell. An initial-state shift has no hole, and is that of the depth of r²SCAN's 1s level, for the metals too. A shift with the hole comes from the cost in total energy of taking an electron from one atom's O 1s, In 3d, Ga 2p or Zn 2p shell and out of the cell, while the valence electrons relax, without spin, and the atoms and the other core electrons are held. That cost less the 1s level's depth is set against its mean over eight O, or two atoms of that metal, drawn at random from the perfect cell, and the difference is added to the initial-state shift. A defect's cell is aligned with the perfect one on the levels of the half of the atoms that lie furthest from the defect. The atoms described are any hydroxyl's O, the nearest metal to any H on metal and, where electrons are trapped, the nearby metal or pair of metals whose spheres gain most s electrons in r²SCAN. Beside an H, those must also match the metals that hold the electrons in our DFT code. If that leaves no O or no metal, the most changed one is added, which is that within 4 Å whose 1s level the defect moves most, up or down. In, Ga and Zn count as bonded to O within 2.65, 2.35 and 2.5 Å, and to H within 2.45, 2.2 and 2.25, and H to O within 1.3.", "film's_making": "The film is modelled by 8 cubic, periodic and stoichiometric cells of 174 atoms, with no surface and no hydrogen of their own. A learned potential cooled each from a melt, at 10 K/ps from 1,900 to 700 K, at no pressure. r²SCAN relaxed the cells to zero pressure, though a cube keeps a shear stress of about 1 GPa, and aged them: it put a vacancy (neutral, and +2) or a proton at each O, or a hydride beside each metal atom, relaxed, undid that and relaxed again, and kept any form that was over 0.04 eV lower with no O–O or metal–metal bond. A wider search can still find lower ones. A sputtered or ALD film isn't made so, and its structure may differ.", "known_errors": "An initial-state shift can have the wrong sign beside a defect: in our first 450 or so defects, r²SCAN's hole added 0.4 to 1.0 eV at a hydroxyl, and took 0.3 to 1.0 eV from a metal with trapped electrons, 0.2 ± 0.1 from a hydride's metal and 0.1 ± 0.2 from an O beside a vacancy. Beside a charged defect that was alone, with no free carriers, the shifts would be roughly 0.2 eV higher for each positive charge and lower for each negative one, which can be 100% of them, and that isn't added. The few drawn atoms leave the zero of the shifts with a hole unsure by about 0.04 eV, or 8% of a shift of 0.5 eV. In five defects' cells, a cutoff of 600 eV or four k-points moved r²SCAN's shifts by at most 0.01 eV, or 2% of their mean size. Between gases, such shifts were within about 5% of those of PySCF with all electrons, though each metal had only two or three gases. No larger cell was tried, and no second code has repeated a film.", "lab_check": "Against hydroxyls' measured O 1s shifts in eight crystalline hydroxides and oxyhydroxides, r²SCAN's were 14% (0.16 eV) off on average, mostly too small, which passes our bar of 25%. LAK's and HSE06's were 12% off. In amorphous InGaZnO₄, ZnGa₂O₄ and ZnAl₂O₄, seven separations of O 1s from a metal's line, less the same in that metal's own oxide, were 92% (0.23 eV) off in r²SCAN, which misses that bar, though the sources themselves scatter by 0.1 to 0.3 eV. The shifts of metal–metal bonds in GaSe and InSe had the right sign and were 33% too small, but are too few for a test. No shift at a vacancy or a hydride was checked.", "series": "XPS shifts: added H atoms in amorphous Ga–Zn oxide (Ga:Zn = 5:1)", "cell": {"name": "cell 6, site 129", "atoms_with_no_defect": "Ga60 Zn12 O102", "side_Å": 12.78, "film's_density_g/cm³": 5.2}, "charge": "−1", "hydrogen_is": "a hydroxyl", "atoms_within_4_Å_of_the_defect_or_described_below,_by_their_numbers_in_this_cell,_xyz_in_Å": "H 174: 0.00 0.00 0.00; O 127: 0.26 0.93 -0.10; O 120: -1.28 -1.23 0.73; Ga 47: -0.01 -1.30 2.13; Ga 35: -0.42 2.05 1.40; Ga 11: -2.35 0.60 -0.74; Zn 64: 2.34 1.06 -0.22; O 169: 1.73 -1.28 1.70; O 156: -2.23 1.30 1.01; O 165: -1.83 -0.38 -2.24; O 112: 1.00 1.30 2.45; O 123: 0.82 -0.43 -2.93; O 81: 2.84 -0.87 -0.81; Ga 4: 0.84 1.42 -2.74; Zn 71: 2.01 -2.53 -0.03; Ga 37: -1.47 -2.89 -0.13; O 129: 0.24 -3.23 -0.66; Ga 59: -2.52 -0.12 2.23; Ga 8: -0.57 2.95 -1.57; O 162: -1.00 -0.26 3.25; O 151: -0.58 3.57 0.25; O 132: -2.40 2.35 -1.47; O 90: 2.40 2.84 0.65; O 82: 2.63 1.52 -2.25; Ga 7: -0.68 -1.37 -3.60; Ga 19: 2.75 -0.17 2.83; Zn 68: 2.57 -1.22 -2.74", "about_this_form": ["Its H is bonded as at charge +1, and metals nearby trap the two further electrons. Except in Ga-rich films with no In, such forms nearly always lie over their site's form at +1 in HSE06, even with the Fermi level at the conduction edge."], "atoms": [{"line": "O 1s of atom 127", "is": "a hydroxyl's O", "neighbours_(and_how_many_O_each_metal_has)": "Ga at 1.99 Å (5 O), Zn at 2.09 Å (5 O); H at 0.974 Å", "from_the_defect_Å": 0.97, "in_the_perfect_film": "Ga at 1.85 Å (4 O), Ga at 1.85 Å (4 O), Ga at 2.06 Å (6 O)", "moved_from_there_Å": 1.2, "initial-state_shift_in_r²SCAN_eV": 0.27, "of_which_the_change_from_the_perfect_film_eV": -0.09, "shift_with_the_hole_eV": {"r²SCAN": 0.6, "LAK": 0.72, "HSE06": 0.59}}, {"line": "Ga 2p of atom 8", "is": "a metal with a share of the trapped electrons", "neighbours": "O at 1.92, 1.93 and 1.96 Å; nearest metal Ga at 2.39 Å", "from_the_defect_Å": 3.39, "in_the_perfect_film": "O at 1.83, 1.84, 1.85 and 1.86 Å; nearest metal Ga at 2.92 Å", "moved_from_there_Å": 0.55, "s_electrons_gained_in_r²SCAN": 0.14, "initial-state_shift_in_r²SCAN_eV": 0.2, "of_which_the_change_from_the_perfect_film_eV": -0.42, "shift_with_the_hole_eV": {"r²SCAN": -0.14, "LAK": -0.16, "HSE06": -0.17}}, {"line": "Ga 2p of atom 4", "is": "a metal with a share of the trapped electrons", "neighbours": "O at 1.85, 1.86 and 1.90 Å; nearest metal Ga at 2.39 Å", "from_the_defect_Å": 3.2, "in_the_perfect_film": "O at 1.80, 1.81, 1.85 and 1.88 Å; nearest metal Ga at 2.96 Å", "moved_from_there_Å": 0.42, "s_electrons_gained_in_r²SCAN": 0.08, "initial-state_shift_in_r²SCAN_eV": -0.41, "of_which_the_change_from_the_perfect_film_eV": -0.12, "shift_with_the_hole_eV": {"r²SCAN": -0.77, "LAK": -0.85, "HSE06": -0.82}}], "other_atoms_within_4_Å": {"columns": "the atom (and its neighbours), its distance from the defect in Å, its initial-state shift in r²SCAN, and the change in that from the perfect film, in eV", "rows": ["O 120 (Ga3) 1.92 0.01 -0.28", "Ga 47 (4 O) 2.50 -0.15 -0.19", "Ga 35 (5 O, was 4 O) 2.52 0.28 -0.12", "Ga 11 (4 O, was 6 O) 2.53 0.45 0.18", "Zn 64 (5 O) 2.58 0.02 -0.04", "O 169 (Ga2Zn) 2.74 -0.40 -0.04", "O 156 (Ga3) 2.77 0.53 0.02", "O 165 (Ga3) 2.92 -0.26 0.22", "O 112 (Ga3Zn, was Ga2Zn) 2.95 -0.56 -0.27", "O 123 (Ga2Zn) 3.07 -0.75 -0.21", "O 81 (GaZn3) 3.08 -0.53 0.02", "Zn 71 (5 O) 3.23 -0.01 0.00", "Ga 37 (4 O) 3.25 -0.26 -0.05", "O 129 (GaZn2) 3.30 -0.55 0.03", "Ga 59 (5 O, was 4 O) 3.37 0.12 -0.13", "O 162 (Ga3) 3.41 -0.15 -0.14", "O 151 (Ga3) 3.62 0.63 -0.40", "O 132 (Ga3) 3.67 0.44 0.21", "O 90 (GaZn2) 3.78 -0.66 -0.07", "O 82 (Ga2Zn) 3.78 -0.38 -0.08", "Ga 7 (5 O) 3.91 -0.43 0.12", "Ga 19 (6 O, was 5 O) 3.95 -0.15 -0.08", "Zn 68 (4 O) 3.95 -0.51 -0.01"]}, "initial-state_shifts_in_r²SCAN_of_the_cell's_101_O_other_than_a_hydroxyl's": {"mean_change_from_the_perfect_film_of_the_13_within_4_Å_eV": -0.08, "greatest_eV": {"here": 0.91, "at_the_same_sites_in_the_perfect_film": 1.24}, "number_over_+0.8_eV": {"here": 2, "at_the_same_sites_in_the_perfect_film": 4}}, "rough_addition_to_the_shifts_beside_the_defect_if_it_were_alone,_with_no_background_or_free_carriers,_as_a_point_charge_in_the_film's_calculated_static_permittivity_eV": -0.24, "mean_seconds_for_one_hole_on_16_vCPUs,_with_the_last_two_starting_from_r²SCAN's_orbitals": {"the start in PBEsol": 272, "r²SCAN": 364, "LAK": 364, "HSE06": 2917}, "run_times": ["r²SCAN ground state, with core levels and field gradients, in VASP, 2 runs (174 to 175 atoms): 408 to 467 s each on 16 vCPUs (AMD EPYC).", "single points with a core hole in r²SCAN, then LAK, then HSE06, in VASP, 3 runs (175 atoms): 3,542 to 4,474 s each on 16 vCPUs (AMD EPYC, Intel Xeon).", "LAK ground state, with core levels and field gradients, in VASP (175 atoms): 1,715 s on 16 vCPUs (AMD EPYC).", "HSE06 ground state, with core levels and field gradients, in VASP (175 atoms): 3,369 s on 16 vCPUs (Intel Xeon)."]}